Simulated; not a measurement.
{"formula": "Sr2SnS4", "space_group": "Ama2", "property": "Pockels effect", "method": {"name": "r²SCAN perturbation theory for χ⁽²⁾, the Raman tensors and the Born charges, and r²SCAN+rVV10 finite displacements for the vibrations at Γ, in a clamped cell at 0 K and at low optical frequency", "program": "The DFT code, with our own scripts for combining those by Veithen, Gonze and Ghosez's formula", "known_error": "In our tests on ten bulk crystals with gaps over 1.5 eV in r²SCAN, a main entry was typically 16% from the measured one and 0.6 to 1.3 times it, but three or four times off against films of AlN and GaN, and other entries were rougher."}, "notes": ["r is in Voigt's notation, with x, y and z along a, b and c. Symmetry gives the entries that aren't listed, and all change sign in the inverted crystal.", "Each largest value is over all polarisations of the light and directions of the field. The field's sense, which isn't given, is the one that makes r positive, and its parts' signs follow that.", "A field E changes the refractive index n by −n³rE/2.", "Where a cation has a lone pair, as Pb, Bi and Sn can, r²SCAN can greatly overstate the polar distortion, as it did in PbTiO₃ and Sn₂P₂S₆.", "The values leave out spin–orbit coupling.", "The remaining notes are on the crystal's structure and ground state.", "The gap in r²SCAN+rVV10 is typically 20 to 30% too narrow, by our tests."], "values": {"largest_r_pm_per_V": 3.72, "largest_n3r_pm_per_V": 39.4, "largest_n3r_over_the_permittivity_along_the_field_pm_per_V": 3.62, "of_the_largest_r": {"light_polarised": "at θ = 46° from z and φ = 90° from x", "field": "at θ = 53° from z and φ = 90° from x", "electrons_part_pm_per_V": 2.73, "ions_part_pm_per_V": 0.99, "clamped_permittivity_along_the_field": 10.9, "vibrations_that_give_most": [{"frequency_cm-1": 174, "part_pm_per_V": 0.94, "kinetic_energy": "81% on S and 13% on Sr"}, {"frequency_cm-1": 85, "part_pm_per_V": -0.83, "kinetic_energy": "64% on Sr, 23% on Sn and 13% on S"}, {"frequency_cm-1": 162, "part_pm_per_V": 0.79, "kinetic_energy": "78% on S and 13% on Sr"}]}, "r_pm_per_V": {"r42": 2.99, "r23": 2.42, "r13": -2.35, "r33": 2.02, "r51": -1.72}, "electrons_parts_pm_per_V": {"r42": 2.16, "r23": 2.32, "r13": -1.77, "r33": 0.94, "r51": -1.69}, "ions_parts_pm_per_V": {"r42": 0.82, "r23": 0.09, "r13": -0.59, "r33": 1.08, "r51": -0.03}, "refractive_indices_for_light_polarised": {"along a": 2.189, "along b": 2.159, "along c": 2.236}}, "structure": {"cell": {"a": 9.981, "b": 10.312, "c": 7.269}, "sites": [["Sr", "4a", 0, 0, 0], ["Sr", "4b", 0.25, 0.1912, 0.4607], ["Sn", "4b", 0.25, 0.2773, 0.9725], ["S", "4b", 0.25, 0.0701, 0.8145], ["S", "4b", 0.25, 0.4396, 0.7378], ["S", "8c", 0.0546, 0.2742, 0.1646]], "relaxed_in": "r²SCAN+rVV10", "starting_structure": "a measured one from the Crystallography Open Database"}, "ground_state": {"method": "r²SCAN+rVV10", "program": "dft", "energy_above_hull_meV_per_atom": 20, "magnetic_order": "none"}, "notes_on_the_results": {"notes": ["The electrons' response keeps r²SCAN's own gap, which is about 3.1 eV on its k-mesh, though a mesh can miss the band edges. The cell is clamped, as above its acoustic resonances, so the part that a piezoelectric strain adds is left out.", "The product n³r is largest for about the same light and field as r.", "The ratio of n³r to the clamped permittivity along the field is largest for about the same light and field as r."]}, "run_times": {"this_property": ["r²SCAN DFPT Raman tensors and χ⁽²⁾ with their ground state (14 atoms, 18 k-points, further k-points of its own for the field's response): 4.1 min on 16 vCPUs (AMD EPYC).", "r²SCAN+rVV10 finite-difference Γ-point phonons with their ground state (14 atoms, 32 k-points): 84 s on 16 vCPUs (AMD EPYC).", "r²SCAN DFPT permittivity and Born charges with their ground state (14 atoms, 32 k-points, further k-points of its own for the field's response): 15 s on 16 vCPUs (AMD EPYC).", "Together these used 92 vCPU-minutes."]}}